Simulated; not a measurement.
{"formula": "BiTeSe", "space_group": "C2/m", "property": "band gap", "method": {"name": "HSE06, without phonons or spin–orbit coupling, but for the values that name the coupling", "program": "dft", "known_error": "In our tests on 56 compounds of Tl, Pb or Bi, HSE06 without spin–orbit coupling missed the measured gap by 0.5 eV on average, and was usually too wide."}, "notes": ["HSE06's band edges were sought on its k-mesh, at points where the ground state's bands lie at or near their edges, and where its own levels pointed to a narrower gap. So a place that symmetry doesn't fix is usually taken from those bands, and is only rough.", "The change that spin–orbit coupling makes to the gap is from HSE06 made self-consistent with it.", "In our tests on 16 gaps under 4 eV, HSE06 with the coupling was 0.2 eV narrower than measured on average, and it can be 1 eV narrower in an ionic crystal.", "Coordinates of k are in the reciprocal axes of the conventional cell.", "The remaining notes are on the crystal's structure and ground state.", "The ground state's two gaps alone don't show whether spin–orbit coupling has inverted the bands."], "caution": "Some of these results are doubtful; see the notes after them.", "structure": {"cell": {"a": 11.314, "b": 4.32, "c": 9.125, "beta": 123.33}, "sites": [["Bi", "4i", 0.2113, 0, 0.1636], ["Te", "4i", 0.1356, 0, 0.5383], ["Se", "4i", 0.4224, 0, 0.111]], "relaxed_in": "r²SCAN+rVV10", "starting_structure": "a calculated one from the Alexandria database"}, "values": {"band_gap_eV": 0.52, "gap_type": "indirect", "valence_top_at": "zone-boundary point k = (1, 0, −0.5)", "conduction_bottom_at": "near k = (1, 0.33, −0.5)", "least_direct_gap_eV": 0.58, "least_direct_gap_at": "zone-boundary point k = (1, 0, −0.5)", "band_gap_with_spin_orbit_eV": 0.0}, "ground_state": {"method": "r²SCAN+rVV10", "program": "dft", "energy_above_hull_meV_per_atom": 43, "band_gap_eV": 0.29, "band_gap_with_spin_orbit_eV": 0.06, "magnetic_order": "none"}, "notes_on_the_results": {"notes": ["With the coupling, any gap is under 0.05 eV."]}, "run_times": {"this_property": ["HSE06 single point with band energies, 4 runs (6 atoms): from 23 s (60 k-points, bands at 7 k-points) to 58 s (60 k-points, bands at 5 k-points) on 16 vCPUs, summing to 2.2 min.", "HSE06+SOC single point with band energies, 4 runs (6 atoms, 60 k-points): from 2.6 min (bands at 4 k-points) to 3.4 min (bands at 10 k-points) on 16 vCPUs (AMD EPYC), summing to 12 min.", "Together these used 3.7 vCPU-hours."]}}